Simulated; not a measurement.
{"formula": "FePd5Te", "space_group": "P4/mmm", "property": "magnetic ground state among collinear orders", "method": {"name": "r²SCAN", "program": "dft", "known_error": "On metals of V to Ni other than oxides and halides in our tests, it told rightly whether a magnet has a net moment or is an antiferromagnet in 82 of 96, made strong magnets' net moments 14% too large on average, and gave moments to 13 of 22 that have no magnetic order. Its competing phases and elements may have used any of our builds. Put on one zero, their energies agreed within 0.13 meV per atom in nine of ten, but about one magnetic run in fifty ended in another state."}, "notes": ["The moments are spins alone, and a site's is that within a sphere whose radius is about 0.4 of its atom's shortest bond.", "A label such as Pd1 counts that element's sites, in the structure's order.", "The values with spin–orbit coupling rest on a further run, with no atom moved and the spins started along c. All the others leave it out.", "Plain r²SCAN's moments in the antiferromagnetic metals that we tested were about right where the measured ones are large, but 1 to 2 μB too high where those are about 2 μB or less. Plain r²SCAN also gives moments, small or large, to many metals that have no magnetic order."], "caution": "Some of these results are doubtful; see the notes after them.", "values": {"magnetic_order": "antiferromagnetic", "kind_of_order_is_decided_in_this_method": true, "net_moment_μB_per_formula_unit": 0.0, "site_moments_μB": {"Fe": [3.63, -3.63], "Pd1": [0.21, -0.21], "Pd2": [0.16, -0.16]}, "with_spin_orbit": {"sizes_of_spin_moments_μB": {"Fe": 3.61, "Pd": 0.17}}, "without_it_on_the_same_k_points": {"sizes_of_spin_moments_μB": {"Fe": 3.61, "Pd": 0.17}}, "list_of_orders": [{"order": "the ground state's order (spins opposed in none of the Fe–Fe pairs at 3.98 Å and all at 7.37 Å)", "energy_meV_per_magnetic_atom": -33}, {"order": "parallel spins", "energy_meV_per_magnetic_atom": 0}, {"order": "spins opposed in half of the Fe–Fe pairs at 3.98 Å and none at 7.37 Å", "energy_meV_per_magnetic_atom": 5.0}, {"order": "spins opposed in half of the Fe–Fe pairs at 3.98 Å and all at 7.37 Å", "energy_meV_per_magnetic_atom": 9.1}, {"order": "spins opposed in all of the Fe–Fe pairs at 3.98 Å and none at 7.37 Å", "energy_meV_per_magnetic_atom": 50}]}, "structure": {"cell": {"a": 3.969, "c": 7.396}, "sites": [["Fe", "1a", 0, 0, 0], ["Pd", "1c", 0.5, 0.5, 0], ["Pd", "4i", 0, 0.5, 0.2526], ["Te", "1d", 0.5, 0.5, 0.5]], "relaxed_in": "r²SCAN", "starting_structure": "a calculated one from the Alexandria database"}, "ground_state": {"method": "r²SCAN", "program": "dft", "energy_above_hull_meV_per_atom": 27}, "notes_on_the_results": {"notes": ["By their coarse meshes of k-points, the list's energies can be several meV off.", "Spins are parallel out to 5.61 Å, and opposed in all of the Fe–Fe pairs at 7.40 Å and in none at 7.94 Å. The spins form alternating (001) layers, 7.4 Å apart. The pairs that Te bridges at over 140° are Pd–Te–Pd at 5.40 Å (180°), all opposed.", "This is the lowest state found from seven collinear starts. The list's distances and energies, per Fe, are from rougher runs with fewer k-points, on the structure relaxed from parallel spins. With the two compared states relaxed and with the full k-points, this state lies 33 meV per Fe below parallel spins. The list leaves out further states, from +52 up."]}}